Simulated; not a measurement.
{"formula": "Ti2N", "space_group": "P-3m1", "property": "plasma frequency and Fermi velocity", "method": {"name": "r²SCAN", "program": "The DFT code and BoltzTraP2 26.3.1", "known_error": "In our tests on 28 metals, its plasma frequencies missed the measured ones by 13% in the median and were mostly too high, most of all in the magnets Fe and FeSn, at 1.7 and 2.6 times the measured."}, "notes": ["BoltzTraP2 interpolated the bands from 656 irreducible k-points. The sums over the Fermi surface are at 300 K, without spin–orbit coupling. The plasma frequency is Drude's, unscreened. All electrons are taken to have one mean free path λ, which isn't calculated. Correlations that make electrons heavier are left out.", "These are the figures of the magnetic order that is given, and can change much with that order."], "caution": "The crystal's structure or ground state is in some doubt; see the notes after the results.", "structure": {"cell": {"a": 2.989, "c": 4.78}, "sites": [["Ti", "2d", "1/3", "2/3", 0.2461], ["N", "1a", 0, 0, 0]], "relaxed_in": "r²SCAN", "starting_structure": "a calculated one from the Alexandria database"}, "values": {"plasma_frequency_eV": 3.65, "rms_fermi_velocity_1e5_m_per_s": 2.91, "resistivity_times_mean_free_path_1e-16_ohm_m2": 11.7, "lowest_plasma_frequency_eV": 3.65, "highest_plasma_frequency_eV": 3.66, "resistivity_times_mean_free_path_along_best_axis_1e-16_ohm_m2": 11.6, "resistivity_times_mean_free_path_along_worst_axis_1e-16_ohm_m2": 11.9, "spin_polarisation_of_current_percent": -1}, "ground_state": {"method": "r²SCAN", "program": "dft", "energy_above_hull_meV_per_atom": 31, "magnetic_order": "ferromagnetic", "kind_of_order_is_decided_in_this_method": false}, "notes_on_the_results": {"notes": ["The plasma frequency is 3.65 eV in the ab plane and 3.66 along c, with a root mean square of 3.65.", "The resistivity times λ is 11.6 × 10⁻¹⁶ Ω m² in the ab plane and 11.9 along c, with a harmonic mean of 11.7.", "The mean plasma frequency is 2.57 eV for the majority spin and 2.59 eV for the minority spin, which add in squares. In these sums the two spins have 0.25 and 0.49 states per eV and atom, with root-mean-square velocities of 3.51 and 2.54 × 10⁵ m/s. With one relaxation time, the current's spin polarisation is 1%, in favour of the minority spin.", "The remaining notes are on the crystal's structure and ground state.", "The crystal lies 31 meV per atom above another structure of this formula, a measured one (COD 1100031) in space group P4_2/mnm.", "The magnetic order is undecided, since the lowest states are too close to rank with confidence. DFT often gives a metal weak moments that the real one lacks, so this one's may not be real."]}, "run_times": {"this_property": ["r²SCAN single point with band energies, 3 runs (3 atoms, 6,776 k-points, spin-polarised): from 11 s (bands at 231 k-points) to 14 s (bands at 656 k-points) on 16 vCPUs (AMD EPYC), summing to 37 s.", "BoltzTraP2, band interpolation and Boltzmann transport, 2 runs (3 atoms, 6 bands): 8 s (231 irreducible k-points) and 10 s (656 irreducible k-points) on 4 vCPUs (Intel Xeon).", "Together these used 11 vCPU-minutes."]}}